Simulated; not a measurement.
{"formula": "RbCrOsO6", "space_group": "P312", "property": "electric field gradients and quadrupole couplings", "method": {"name": "r²SCAN", "program": "dft", "known_error": "These runs use the DFT code's usual PAW data, as the ground state did."}, "notes": ["The gradients are for atoms at rest. Vzz is the tensor's principal value of largest size. A coupling is the size of eQVzz/h, for the isotope's tabulated quadrupole moment Q (Stone, IAEA, INDC(NDS)-0833, 2021).", "Spin–orbit coupling is left out, which can move the gradients at and beside Os. In our tests it moved some heavy elements' by next to nothing, and Bi's in Bi₂Se₃ by over half.", "We haven't compared a gradient at Os with measurement, so the known error doesn't cover it.", "The remaining notes are on the crystal's structure and ground state.", "r²SCAN can choose the wrong magnetic order, or give one to a crystal that really has none."], "caution": "The crystal's structure or ground state is in some doubt; see the notes after the results.", "structure": {"cell": {"a": 5.116, "c": 6.22}, "sites": [["Rb", "1a", 0, 0, 0], ["Cr", "1d", "1/3", "2/3", 0.5], ["Os", "1f", "2/3", "1/3", 0.5], ["O", "6l", 0.3955, 0.0083, 0.6678]], "relaxed_in": "r²SCAN", "starting_structure": "a calculated one from the Alexandria database"}, "values": {"sites": {"Rb": {"Vzz_1e21_V_per_m2": -4.99, "asymmetry": 0.03, "isotope": "87Rb", "quadrupole_coupling_size_MHz": 16.1, "highest_NQR_line_MHz": 8.06}, "Cr": {"Vzz_1e21_V_per_m2": 0.43, "asymmetry": 0.62, "isotope": "53Cr", "quadrupole_coupling_size_MHz": 1.56, "highest_NQR_line_MHz": 0.83}, "Os": {"Vzz_1e21_V_per_m2": 8.84, "asymmetry": 0.32, "Vzz_axis": "along c", "isotope": "189Os", "quadrupole_coupling_size_MHz": 184, "highest_NQR_line_MHz": 93.4}, "O": {"Vzz_1e21_V_per_m2": 3.82, "asymmetry": 0.25, "isotope": "17O", "quadrupole_coupling_size_MHz": 2.37, "highest_NQR_line_MHz": 0.701}}}, "ground_state": {"method": "r²SCAN", "program": "dft", "energy_above_hull_meV_per_atom": 103, "magnetic_order": "antiferromagnetic", "kind_of_order_is_decided_in_this_method": false}, "notes_on_the_results": {"notes": ["By Löwdin's projections in the DFT code, Os's d orbitals hold 5.46 electrons, and dxy + dx²−y² − (dxz + dyz)/2 − dz² is +0.10, with z along the axis of Vzz. These counts move charge from anions to cations, so they compare only between sites with like neighbours, and to about 0.03 electron. A positive imbalance makes Vzz more positive, but uneven p orbitals, which aren't counted, often outweigh it.", "The gradients are those of the magnetic state, whose order, uneven filling of the orbitals or slight distortion can give a site a gradient or an asymmetry that the structure's symmetry forbids. Where it makes a site's atoms differ, the largest is given. Vzz runs from +3.44 to +3.82 at O. An NQR line leaves out the hyperfine field of that order, which would split it.", "The remaining notes are on the crystal's structure and ground state.", "The magnetic order is undecided, since the states that were compared may fill their orbitals differently.", "In its magnetic order, a distortion shifts atoms by up to 0.02 Å, which is averaged out in the structure that is given.", "The ground state's band edges weren't searched for again with spin–orbit coupling, so its gap with that may be too wide.", "Without a U, the gap in r²SCAN of a compound with moments on an open d shell can be several times too narrow."]}, "run_times": {"this_property": ["r²SCAN single point with electric field gradients (36 atoms, 75 k-points, spin-polarised): 38 s on 16 vCPUs (Intel Xeon).", "r²SCAN single point (36 atoms, 75 k-points, spin-polarised): 3.6 min on 16 vCPUs (Intel Xeon).", "Together these used 68 vCPU-minutes."]}}